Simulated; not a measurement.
{"formula": "Cs2AgSbCl6", "space_group": "Fm-3m", "property": "relaxed structure and ground state", "method": {"name": "HSEsol", "program": "dft", "in_general": "The crystal is relaxed with density functional theory in a plane-wave PAW code, using HSEsol, a hybrid of PBEsol with a quarter of exact exchange at short range, with spin. DFT starts from a learned potential's guess (PET-MAD or PET-OMat) where that lies near the starting structure, and from the starting structure too where the guess goes far. A few collinear magnetic orders are tried wherever a moment survives, and the relaxation keeps the starting symmetry unless such an order lowers it. All this is at 0 K, for perfectly ordered crystals, without zero-point energy, spin–orbit coupling, a Hubbard U or long-range dispersion forces. Here r²SCAN relaxes each crystal first and searches its magnetic orders. HSEsol then relaxes it again on a coarser k-mesh, and its energy is corrected to the usual mesh by the change that r²SCAN shows between the two. In HSE06, where we tested it, that leaves an error of about 2 meV per atom in an insulator, and up to 20 in a metal. Where both functionals give a crystal no moments and a gap of over 0.15 eV, and r²SCAN shows that the coarser mesh displaces its structure, that is corrected in the same way.", "caveats": ["HSEsol keeps HSE06's screening length, which HSE06's authors chose partly by its agreement with 13 solids' measured band gaps, and this crystal may have been among them."]}, "values": {"volume_Å3_per_atom": 29.74, "density_g_per_cm3": 3.95, "formation_energy_eV_per_atom": -1.406, "band_gap_eV": 2.05, "least_direct_gap_eV": 3.18, "magnetic_order": "none"}, "structure": {"cell": {"a": 10.595}, "sites": [["Cs", "8c", 0.25, 0.25, 0.25], ["Ag", "4a", 0, 0, 0], ["Sb", "4b", 0.5, 0.5, 0.5], ["Cl", "24e", 0.2523, 0, 0]], "relaxed_in": "HSEsol", "starting_structure": "a measured one from the Crystallography Open Database", "before_relaxation": {"space_group": "Fm-3m", "cell": {"a": 10.664}, "sites": [["Cs", "8c", 0.25, 0.25, 0.25], ["Ag", "4a", 0, 0, 0], ["Sb", "4b", 0.5, 0.5, 0.5], ["Cl", "24e", 0.2537, 0, 0]]}}, "measured": ["Measured at 213 K: a = 10.664 Å (Tran et al., Materials Horizons, 2017; COD 1546185). The relaxed volume is 1.9% smaller. In the measured cell, the relaxed fractional coordinates put every atom within 0.02 Å of its measured place."], "notes_on_the_results": {"notes": ["Relaxed Cs₂AgSbCl₆: space group Fm-3m, 10 atoms in the primitive cell, 29.74 Å³ per atom, 3.95 g/cm³", "Neighbours: Cs has 12 Cl at 3.75 Å [CsCl₁₂ cuboctahedron]. Ag has 6 Cl at 2.67 Å [AgCl₆ octahedron]. Sb has 6 Cl at 2.62 Å [SbCl₆ octahedron]. Cl has 1 Sb at 2.62 Å, 1 Ag at 2.67 Å (Sb–Cl–Ag 180°) and 4 Cs at 3.75 Å.", "Formation energy: −1.406 eV per atom, from bcc Cs (space group Im-3m), fcc Ag (space group Fm-3m), rhombohedral Sb (space group R-3m) and Cl₂ molecules.", "Magnetism: no moments.", "r²SCAN had relaxed the crystal to 30.71 Å³ per atom.", "Band gap (HSEsol): 2.05 eV, indirect, from X to L. The least direct gap is 3.18 eV, at a point near k = (0.78, 0.44, 0.22). On this structure r²SCAN's gap is 1.59 eV, and its least direct gap is 2.67 eV. Here k is in the reciprocal axes of the conventional cell."]}, "run_times": {"this_calculation": ["r²SCAN single point, 4 runs (10 atoms): from 5 s (16 k-points) to 9 s (3×3×3 k-mesh, spin-polarised) on 4 vCPUs, summing to 27 s.", "r²SCAN relaxation (10 atoms, 3×3×3 k-mesh, 3 steps): 8 s on 4 vCPUs (Intel Xeon).", "HSEsol relaxation (10 atoms, 16 k-points, 4 steps): 31 s on 16 vCPUs (AMD EPYC).", "r²SCAN single point with band energies, 2 runs (10 atoms, 3×3×3 k-mesh): 7 s (bands at 22 k-points) and 15 s (bands at 14 k-points) on 4 vCPUs.", "HSEsol single point with band energies (10 atoms, 3×3×3 k-mesh, bands at 3 k-points): 32 s on 16 vCPUs (Intel Xeon).", "Together these used 21 vCPU-minutes."]}}